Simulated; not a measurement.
{"formula": "PbTe", "space_group": "Fm-3m", "property": "point defect", "of": {"defect": "Te vacancy"}, "method": {"name": "HSE06 supercell at one k-point, with the atoms held where r²SCAN+rVV10 left them after a search in PBEsol, and corrected for its size", "program": "VASP 6.6.1, with our DFT code for the band gap and the permittivities, our DFT code for the step to the valence-band top, and pydefect 0.10.1 for the correction", "known_error": "Seven anion vacancies' levels were 0.5 eV from measured ones on average. Any check of this hybrid's levels against measurement, here or in the notes, used r²SCAN's step from the supercell's highest filled level to the valence-band top. None was repeated with the hybrid's own step, which is used here. That step is calculated in our DFT code, and is taken to be the same in VASP."}, "notes": ["Charges from +2 to 0 were calculated, in a supercell of 54 atoms whose images lie 13.8 Å apart. There, at one mean-value k-point, away from Γ, VASP relaxed seven defect structures with PBEsol, and then, with r²SCAN+rVV10, the best at each charge that the defect held. A relaxation stops, often at its first step in the second functional, once it is predicted to gain under 4 meV more in the first or 8 meV in the second, and that gain is counted. One that runs out of steps may have up to 50 meV left. The size correction (after Kumagai and Oba) uses a static permittivity of over 200.", "The remaining notes are on the crystal's structure and ground state.", "The ground state's two gaps alone don't show whether spin–orbit coupling has inverted the bands.", "Without spin–orbit coupling, the gap in r²SCAN+rVV10 of a compound of Pb, Bi or Po can be far wider than the real one, as it is in PbTe and Bi₂Te₃.", "With spin–orbit coupling a gap in r²SCAN+rVV10 is usually too narrow, unless the bands are inverted, so it needn't be nearer the real one than the gap without."], "caution": "Some of these results are doubtful; see the notes after them.", "values": {"host_band_gap_eV": 1.15, "stable_charges": [2, 0], "further_charges_may_be_stable": true, "transition_levels": [{"charges": "+2/0", "above_valence_band_eV": 0.78, "below_conduction_band_eV": 0.37}]}, "structure": {"cell": {"a": 6.491}, "sites": [["Pb", "4a", 0, 0, 0], ["Te", "4b", 0.5, 0.5, 0.5]], "relaxed_in": "r²SCAN+rVV10", "starting_structure": "a calculated one from the Materials Project"}, "ground_state": {"method": "r²SCAN+rVV10", "program": "our DFT code", "energy_above_hull_meV_per_atom": 0, "magnetic_order": "none"}, "notes_on_the_results": {"notes": ["VASP then ran HSE06 on three of the defect's structures and on the perfect cell, with the atoms held. Those are the states that were stable in r²SCAN or might become so, and the hybrid hasn't tested any other charge. The valence-band top is the perfect cell's highest level, moved by HSE06's own step from its k-point to the true top, and the gap of 1.1 eV is HSE06's by our DFT code. These values leave out spin–orbit coupling, which narrows the ground state's gap by 0.93 eV. The step from the perfect cell's highest filled level to the valence-band top is 0.33 eV, by two HSE06 runs in our DFT code on r²SCAN+rVV10's structures: the perfect supercell at its one k-point, and the crystal's own cell on a k-mesh. Having only one k-point shifts that level, usually downwards through the exact exchange, and counting the step from it cancels that error.", "As the Fermi level rises through the gap, the defect's charge goes from +2 to 0. (+2/0) lies 0.78 eV above the valence-band top and 0.37 eV below the conduction-band bottom. It takes more than one electron at once, but there the charge +1 lies 0.07 eV higher, so near that a negative U isn't shown. No negative state was found to be stable in the gap.", "Counting from the valence-band top, the study from r²SCAN+rVV10's energies, in the same gap, has (+2/0) at 0.69 eV.", "At a charge of +2, its 6 nearest Pb (at first 3.25 Å away) move about 0.2 Å outwards. At a charge of 0, its 6 nearest Pb (at first 3.25 Å away) move by up to 0.1 Å outwards and 0.7 Å inwards.", "No run was made at a negative charge, since the search stops where PBEsol shows no level of the defect's own for more electrons, so such a state isn't ruled out.", "The study in r²SCAN has these doubts, which the hybrid hasn't tested. With the Fermi level at the conduction-band bottom, Pb on Te's site and a distant vacancy of Pb together cost 1.3 eV less, so there this vacancy may turn into such a pair.", "The remaining notes are on the crystal's structure and ground state.", "The crystal's relaxation moved far from the starting structure.", "The crystal's relaxation began in space group Pnma with 8 atoms in the primitive cell, and ended within 0.03 Å of the higher symmetry of space group Fm-3m."]}, "run_times": {"this_property": ["Our DFT code, r²SCAN single point, 2 runs (2 atoms): 3 s (8×8×8 k-mesh) and 6 s (5×5×5 k-mesh) on 4 vCPUs (Intel Xeon).", "Our DFT code, r²SCAN single point with band energies, 3 runs (2 atoms): from 3 s (5×5×5 k-mesh, bands at 47 k-points) to 6 s (5×5×5 k-mesh, bands at 13 k-points) on 4 vCPUs, summing to 13 s.", "Our DFT code, HSE06 single point with band energies (2 atoms, 6×6×6 k-mesh, bands at 1 k-point): 8 s on 16 vCPUs (AMD EPYC).", "Our DFT code, r²SCAN DFPT Γ-point phonons, permittivity and Born charges with their ground state (2 atoms, 7×7×7 k-mesh, 11×11×11 k-mesh for the density and further k-points of its own for the field's response): 46 s on 4 vCPUs (AMD EPYC).", "Our DFT code, r²SCAN DFPT Γ-point phonons with their ground state (2 atoms, 11×11×11 k-mesh): 12 s on 4 vCPUs (AMD EPYC).", "pydefect, finite-size charge corrections, 8 runs: 2 to 3 s each on 4 vCPUs (AMD EPYC), summing to 19 s.", "Our DFT code, HSE06 single point of the perfect supercell for the step to the valence-band top (54 atoms, 1 k-point): 17 s on 16 vCPUs (Intel Xeon).", "Our DFT code, HSE06 single point with band edges for the step to the valence-band top (2 atoms, 392 k-points): 5 s on 16 vCPUs (Intel Xeon).", "Its runs, timed or not, include those on the perfect crystal, and the semilocal search for the defect's structures."]}}